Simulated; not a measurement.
{"formula": "Nd3Ni6Ga2", "space_group": "Im-3m", "property": "optical response and colour of a metal", "method": {"name": "r²SCAN", "program": "our DFT code", "known_error": "In our tests on 21 metals, its reflectance near 633 nm missed the measured one by 4 percentage points in the median, but by 19 to 28 in copper, TiN and AuAl₂, and in an earlier test by 38 in VN."}, "notes": ["The spectrum is that of independent particles, without local fields or spin–orbit coupling. The free electrons' damping isn't calculated, but taken as 0.1 eV. The transitions between bands are smeared by 0.1 eV, and their lifetimes, which would smooth peaks and dips, are left out.", "A reflectance is a flat surface's at normal incidence, and the colour is that of its mirror reflection in daylight. They and ε are means over polarisations. The film is free-standing and has that mean ε, and the sunlight is AM1.5G. The sphere is far smaller than the wavelength, and a value for a range is a mean over photon energy. The dip is the lowest clear local minimum from 390 to 750 nm, and its place is only rough.", "The 4f electrons of Nd are held in the core, so every transition from or to them is missing.", "The lowest plasmon is taken as the first energy at which ε₁ rises through zero with an ε₂ under 2, or under 5 if that zero is sharp. The strongest peak of energy loss can lie far higher. Over 8 eV ε₁ often grazes zero, so the plasmon can be many eV wide, and another zero could have counted. Its energy hasn't been tested against measurement.", "The remaining notes are on the crystal's structure and ground state.", "Nd is calculated as trivalent, with its 4f electrons held in the core, so their moment and levels are left out. Its PAW file is pslibrary's, regenerated with an added f projector that was set by agreement with VASP."], "structure": {"cell": {"a": 8.999}, "sites": [["Nd", "12e", 0.2915, 0, 0], ["Ni", "24h", 0, 0.3345, 0.3345], ["Ga", "8c", 0.25, 0.25, 0.25]], "relaxed_in": "r²SCAN", "starting_structure": "a calculated one from the Materials Project"}, "values": {"unscreened_plasma_energy_of_free_electrons_eV": 2.02, "lowest_plasmon_eV": 13.77, "interband_onset_eV": null, "reflectance_percent": {"450 nm": 52, "550 nm": 66, "633 nm": 70, "650 nm": 70}, "permittivity_at_633_nm": {"ε1": -15, "ε2": 26}, "dip_in_reflectance": {"wavelength_nm": 410, "reflectance_percent": 48}, "interband_ε2": {"0.5 eV": 96, "0.75 eV": 62, "1 eV": 39, "1.25 eV": 32, "1.5 eV": 38, "2 eV": 24, "3 eV": 12, "5 eV": 6.1}, "plasmonic_quality_−ε1/ε2_at_633_nm": 0.56, "colour_CIELAB": {"L*": 84, "a*": 0, "b*": 12, "C*": 12}, "sunlight_absorbed_by_an_opaque_piece_percent": 37, "daylight_through_a_10_nm_film_percent": 24, "absorption_of_a_small_sphere_in_water_um2_per_um3": {"400 to 700 nm": 17, "700 to 1350 nm": 3.5}, "mean_interband_ε2_from_800_to_2500_nm": 49}, "ground_state": {"method": "r²SCAN", "program": "our DFT code", "energy_above_hull_meV_per_atom": 15, "magnetic_order_without_4f_moments": "none"}, "notes_on_the_results": {"notes": ["The mean ε₁ first rises through zero at 0.17 eV, but with an ε₂ of 211 that is too damped to count as a plasmon. The lowest zero that is sharp, or has little loss, is the plasmon at 13.77 eV.", "Up to 8 eV, the mean ε₂ of the transitions between bands has a local peak of 48 at 1.6 eV. It is already over 1 at 0.3 eV, the lowest energy that is looked at, so no onset is given. A clear window, in which it stays under 1 just above the plasmon, is looked for only where the plasmon lies under 5 eV.", "The absorption of a small sphere of it in water has no strong, clear peak between 0.5 and 5 eV, but rises to 85 μm² per μm³ by 5 eV. The sphere's plasmon needs ε₁ near −3.5 and a small ε₂."]}, "run_times": {"this_property": ["Our DFT code, r²SCAN single point with independent-particle optics (22 atoms, 6×6×6 k-mesh, 367 bands, k·p interpolation between the k-points): 4.0 min on 4 vCPUs (AMD EPYC)."]}}